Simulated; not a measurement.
{"material": "amorphous Co₈₇P₁₃", "nominal_atomic_percent": {"Co": 87.0, "P": 13.0}, "how_its_cells_were_made": "The learned potential PET-OMat-S 1.0 cooled 4 melts of about 100 atoms (starting temperature 1600 to 1800 K) at 18 to 20 K/ps, with its pressure corrected to DFT's, to 45% of their starting temperature, and then to 300 K in a few ps. VASP, in r²SCAN at one k-point, with collinear spin from a ferromagnetic start, then relaxed each glass's atoms and volume at 0 K. So fast a quench leaves more disorder than a real glass has, and the composition may really crystallise or unmix.", "cell": "Number 4 of 4. One cell's values scatter about the glass's.", "atoms_in_the_cell": {"Co": 87, "P": 13}, "structure": {"method": "A learned potential's quench, relaxed in r²SCAN by VASP.", "cubic_cell_side_angstrom": 10.311, "positions_angstrom": {"Co": [[8.26, 10.23, 6.95], [4.59, 7.4, 9.07], [1.33, 5.28, 0.39], [3.48, 1.09, 10.22], [1.15, 7.29, 9.4], [0.85, 6.54, 5.25], [0.94, 1.5, 0.6], [3.14, 2.47, 1.92], [7.69, 8.72, 4.67], [4.32, 8.89, 7.04], [2.19, 3.23, 9.94], [5.51, 4.89, 8.46], [1.67, 6.03, 3.0], [5.91, 0.71, 7.59], [4.97, 9.76, 9.41], [6.91, 8.39, 0.17], [7.25, 6.51, 9.16], [7.81, 6.18, 1.25], [3.2, 8.28, 3.11], [9.03, 0.63, 4.76], [1.7, 1.22, 8.64], [4.01, 4.0, 3.75], [4.43, 4.09, 0.22], [9.78, 4.76, 3.91], [4.99, 7.76, 4.92], [3.07, 5.22, 8.72], [7.59, 2.08, 0.88], [5.67, 9.46, 3.34], [0.76, 9.55, 10.08], [8.64, 3.98, 1.82], [0.11, 2.51, 4.61], [9.32, 7.13, 3.27], [1.28, 0.13, 4.55], [9.68, 9.54, 3.01], [8.98, 0.04, 0.77], [7.37, 0.18, 9.4], [3.98, 10.17, 4.72], [6.46, 7.15, 2.97], [8.74, 6.4, 5.47], [5.94, 0.26, 1.15], [2.62, 0.4, 6.64], [9.78, 3.22, 10.19], [7.11, 4.2, 10.13], [3.23, 6.21, 4.97], [1.8, 4.23, 4.62], [9.3, 7.99, 0.82], [5.61, 6.11, 0.54], [8.54, 2.38, 6.34], [4.29, 6.21, 2.73], [0.63, 9.13, 7.6], [9.69, 0.71, 8.89], [5.67, 5.5, 4.63], [3.86, 2.79, 8.31], [0.25, 0.9, 6.54], [8.37, 4.64, 7.9], [0.83, 3.67, 2.21], [6.71, 1.25, 5.28], [6.14, 4.32, 2.27], [1.12, 7.69, 1.48], [6.23, 3.07, 7.19], [2.98, 8.89, 0.53], [5.71, 2.09, 9.52], [9.53, 1.75, 2.34], [9.02, 8.57, 8.94], [3.75, 0.18, 2.29], [4.39, 1.82, 6.18], [7.64, 4.4, 5.57], [4.97, 8.3, 1.37], [9.44, 5.87, 9.71], [3.24, 6.56, 0.58], [2.79, 2.04, 4.56], [9.96, 8.67, 5.48], [2.42, 7.23, 7.4], [6.59, 8.63, 8.07], [7.52, 0.6, 2.95], [1.45, 9.97, 1.99], [2.37, 8.57, 5.51], [1.88, 2.8, 6.75], [2.72, 9.36, 8.65], [10.14, 6.69, 7.46], [6.7, 6.37, 6.85], [10.07, 4.36, 6.2], [7.88, 2.82, 3.76], [5.23, 1.81, 3.41], [0.72, 4.58, 8.5], [7.91, 2.35, 8.71], [3.95, 4.25, 6.3]], "P": [[8.35, 7.94, 6.91], [10.1, 2.72, 7.89], [7.72, 8.79, 2.27], [5.72, 3.29, 5.03], [7.68, 5.41, 3.55], [5.98, 9.59, 5.8], [2.93, 4.61, 1.83], [1.06, 8.27, 3.72], [1.85, 5.14, 6.71], [10.01, 5.72, 1.68], [4.52, 6.45, 6.89], [5.32, 2.42, 1.35], [1.39, 1.63, 2.9]]}}, "density": {"method": "The volume that VASP's r²SCAN gave after the learned potential's quench.", "known_error": "Against 31 measured amorphous metals it was 3% high on average, and its root-mean-square error in a change was 9%.", "g_per_cm3": 8.38}}